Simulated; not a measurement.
{"title": "On bare α-Al₂O₃(0001), one Al atom takes 3 Cl and then 2 CO", "sort": "ligand addition", "process": "A model of a step in thermal atomic layer etching. Materials and reagents are varied systematically, so this pair needn't be a known or workable etch.", "surface": "bare α-Al₂O₃(0001). The reacting atom is one of the top Al atoms, chosen for its low coordination. It starts with 3 O as neighbours.", "notation": "Each energy is that of its equation's right side less the left, so it's negative where energy is released. What isn't in square brackets is a gas.", "series": [{"series": "On oxides, a metal atom takes 3 Cl and then 2 CO", "what_changes": "the surface", "here": "bare α-Al₂O₃(0001)"}, {"series": "On bare α-Al₂O₃(0001), one Al atom takes 3 Cl and then 2 of a neutral base", "what_changes": "the ligand", "here": "CO"}, {"series": "On bare α-Al₂O₃(0001), one Al atom takes 3 Cl and then one CO after another", "what_changes": "their number", "here": 2}], "method": {"slab": "The slab was cut from the bulk crystal, with 4 Al–O₃–Al layers, of which the lowest is held. Its back is bare and relaxed. For this record DFT relaxed all but the 35 held atoms of the slab's 140 (Al₅₆O₈₄), in a periodic cell of 12.58 by 12.58 Å at 120° (1.37 nm²) that is 27.5 Å high.", "dft": "Plane-wave PAW DFT in our DFT code, with a cutoff of 570 eV (around which the plane waves fade out), the Γ point alone, Gaussian smearing of 0.02 eV and a dipole correction. Each gas is one molecule in a box, at the same cutoff. Structures were converged on r²SCAN+rVV10's own forces, to 0.03 eV/Å unless a doubt says otherwise, by our optimiser, in which a learned potential only chooses the next point. Each energy is then a single point with a search for lower electronic states, magnetic ones included. The values in HSE06-D3(BJ), rev-vdW-DF2, RPBE and ωB97M-V are such single points on r²SCAN+rVV10's structures, and not those methods' own minima or saddles. RPBE has no dispersion term, so can put a state that dispersion binds, as it does a large adsorbed molecule, far too high. VASP 6.6.1 repeated r²SCAN+rVV10's single points, with its own PAW datasets and a cutoff of 600 eV.", "search": "Each changed surface was searched with the potential PET-MAD-S 1.6, learned from r²SCAN without spin, with D3(BJ) added, in 480 to 1056 relaxations from random starts, short hot dynamics, ligands placed anew, hops of anions and hops of protons. Only forms in which every ligand is whole and bonded to the reacting atom, and no other metal atom has moved by over 1.6 Å, were counted. Those counts include a deeper search, from new starts and with more moves of anions, for the surface with 3 Cl and 1 CO on its Al atom and 3 H on its O atoms, the surface with 3 Cl and 2 CO on its Al atom and 3 H on its O atoms and the surface without its Al atom and with 3 H in its place. Some of its starts had the Cl and OH where other ligands' searches had put them. The vacancy was also searched without the limit on moves, which gained 0.1 eV at most. Molecules' shapes and spins were searched with the learned potential OrbMol-v2. DFT relaxed the lowest one or few of each, and its own lowest is given. A lower form may exist.", "crystal": "The bulk crystal is Al₂O₃ in the space group R-3c, relaxed in r²SCAN+rVV10, with a 5×5×5 mesh of k-points."}, "known_errors": ["This sort of step hasn't been checked against measurements on surfaces.", "A search with twice the effort and another seed led DFT to a form of one of the changed surfaces over 0.1 eV lower in 11 of 46 repeated cases (by up to 1.33 eV). Those repeats were made without any deeper search. On halides, slabs with 1.5 to 2.1 times the atoms changed 12 cases' energies by 0.076 eV on average (2.1% of their mean size), and by at most 0.22. VASP, on the same structures and where it found the same total moments, changed 26 cases' energies by 0.035 eV on average (1.3% of their mean size), and by at most 0.18. A finer k-mesh changed 24 cases' energies by 0.007 eV on average (0.2% of their mean size), and by at most 0.08.", "With two or more ligands on the atom, one search alone can miss a far lower form. ", "Molecules and crystals passed our check of the changes between like cases, against measured or tabulated enthalpies, which include the vibrations that these energies lack. r²SCAN+rVV10's mean errors, with their shares of the enthalpies' mean size, were 0.17 eV (5%) for 19 sublimations of halides, 0.10 eV (9%) for 13 gaseous dimers and adducts, 0.31 eV (33%) for 9 gas reactions that each exchange two to four F for Cl (half of it from InF₃ alone) and 0.33 eV (35%) for 4 reactions that form gaseous acetylacetonates. In the first two groups its values mostly lie above the enthalpies. On r²SCAN+rVV10's structures the four shares were 4, 8, 50 and 52% in HSE06-D3(BJ); 11, 10, 39 and 46% in rev-vdW-DF2; 43, 42, 41 and 53% in RPBE; 4, 5, 35 and 24% in ωB97M-V.", "Energies are electronic ones, extrapolated to no smearing, with no zero-point, thermal or entropy terms and no spin–orbit coupling. They hold for this slab and coverage, and the slab's size wasn't varied for this case.", "These are differences between minima. No barrier was calculated, nor any decomposition of the ligands, and each gas is the one written molecule, though some would condense or form larger ones."], "values": [{"quantity": "energy to take up the last ligand", "definition": "[the surface with 3 Cl and 1 CO on its Al atom and 3 H on its O atoms] + CO → [the surface with 3 Cl and 2 CO on its Al atom and 3 H on its O atoms]", "eV": {"r²SCAN+rVV10": -0.23, "HSE06-D3(BJ)": -0.23, "rev-vdW-DF2": -0.05, "RPBE": 0.65, "ωB97M-V": -0.17, "r²SCAN+rVV10 in VASP": -0.24}, "agreement": "The 4 methods with dispersion agree on the sign, and span 0.18 eV, or 78% of r²SCAN+rVV10's value. RPBE, without dispersion, has the opposite sign to r²SCAN+rVV10."}, {"quantity": "energy for the atom to leave with its ligands", "definition": "[the surface with 3 Cl and 2 CO on its Al atom and 3 H on its O atoms] → [the surface without its Al atom and with 3 H in its place] + AlCl₃(CO)₂", "eV": {"r²SCAN+rVV10": 2.7, "HSE06-D3(BJ)": 2.81, "rev-vdW-DF2": 2.45, "RPBE": 1.06, "ωB97M-V": 2.72, "r²SCAN+rVV10 in VASP": 2.71}, "agreement": "The 4 methods with dispersion agree on the sign, and span 0.36 eV, or 13% of r²SCAN+rVV10's value. RPBE, without dispersion, has the same sign as r²SCAN+rVV10."}, {"quantity": "energy of the whole removal from this site", "definition": "[the starting surface] + 3 HCl + 2 CO → [the surface without its Al atom and with 3 H in its place] + AlCl₃(CO)₂", "eV": {"r²SCAN+rVV10": -2.35, "HSE06-D3(BJ)": -2.11, "rev-vdW-DF2": -2.05, "RPBE": -1.75, "ωB97M-V": -1.93, "r²SCAN+rVV10 in VASP": -2.34}, "agreement": "The 4 methods with dispersion agree on the sign, and span 0.42 eV, or 18% of r²SCAN+rVV10's value. RPBE, without dispersion, has the same sign as r²SCAN+rVV10."}, {"quantity": "energy of the whole removal from the bulk crystal", "definition": "[one Al atom's share of the bulk crystal] + 3 HCl + 2 CO → AlCl₃(CO)₂ + 1.5 H₂O", "eV": {"r²SCAN+rVV10": 0.57, "HSE06-D3(BJ)": 0.65, "rev-vdW-DF2": 0.51, "RPBE": -0.04, "ωB97M-V": 0.9}, "agreement": "The 4 methods with dispersion agree on the sign, and span 0.39 eV, or 68% of r²SCAN+rVV10's value. RPBE, without dispersion, has the opposite sign to r²SCAN+rVV10."}], "notes": ["In the search for the surface with 3 Cl and 1 CO on its Al atom and 3 H on its O atoms, the learned potential met a form 2.54 eV below its own lowest, in which a ligand was no longer bonded to the reacting atom, and which DFT didn't calculate (DFT met a form 0.27 eV lower in which a ligand was no longer bonded to the reacting atom). That form was passed over, so the state may be metastable.", "With 3 Cl and 1 CO, 1 of the surface's own O has changed site. That state's energy includes this, on which the methods can differ much.", "With 3 Cl and 1 CO, the Al atom has moved 5.1 Å from its site, and is already partly removed.", "In the search for the surface with 3 Cl and 2 CO on its Al atom and 3 H on its O atoms, the learned potential met a form 2.83 eV below its own lowest, in which a ligand was no longer bonded to the reacting atom, and which DFT didn't calculate (DFT met a form 2.40 eV lower in which a ligand was no longer bonded to the reacting atom). That form was passed over, so the state may be metastable.", "With 3 Cl and 2 CO, the Al atom has moved 5.1 Å from its site, and is already partly removed.", "In r²SCAN+rVV10 the first CO's uptake costs 2.21 eV. So the state with one may be a forced one, or have a lower form, which makes the second's uptake look stronger."], "states": {"about": "All of these are r²SCAN+rVV10's, unless a key names another method. An atom's number is its place in the cell, and a bonded neighbour is any atom within about 1.3 times the sum of the covalent radii. A slab's gap and edges are those of the whole thin slab at its k-points, surface states and underside included, so they aren't the material's own. Where a molecule has no bound empty level, its LUMO is a state of its box. The dipole is the whole cell's, and is positive where its positive end is on top. Numbers differ from state to state. Positions are those of the reacting atom, its ligands and their bonded neighbours, or of the atoms around a vacancy, with the vacuum along +z.", "each": [{"state": "the starting surface", "formula": "Al₅₆O₈₄", "bonded_neighbours_Å": {"Al139": "O130 1.69, O126 1.69, O118 1.69"}, "bonds_that_tie_it_to_the_surface_Å": {"Al139": [1.69, 1.69, 1.69]}, "bader_charges_e": {"Al139": 2.55}, "gap_eV": {"r²SCAN+rVV10": 5.37, "HSE06-D3(BJ)": 6.18}, "band_edges_from_the_vacuum_eV": {"r²SCAN+rVV10": {"highest_filled": -6.65, "lowest_empty": -1.28}, "HSE06-D3(BJ)": {"highest_filled": -7.37, "lowest_empty": -1.19}}, "dipole_e_Å": 0.01}, {"state": "the surface with 3 Cl and 1 CO on its Al atom and 3 H on its O atoms", "formula": "Al₅₆CH₃O₈₅Cl₃", "other_starts_relaxed_by_dft_lie_higher_by_eV": [1.51], "bonded_neighbours_Å": {"Al139": "O130 1.83, O121 2.02, C142 2.21, Cl148 2.23, Cl141 2.39, Cl147 2.62", "H144": "O118 0.97", "H145": "O126 0.96", "H146": "O130 0.96"}, "bonds_that_tie_it_to_the_surface_Å": {"Al139": [1.83, 2.02]}, "ligands'_bonds_to_metal_atoms_Å": ["Cl: Cl141–Al135 2.20, Cl141–Al139 2.39", "CO: C142–Al139 2.21", "Cl: Cl147–Al137 2.26, Cl147–Al139 2.62", "Cl: Cl148–Al139 2.23"], "rise_from_its_starting_place_Å": 2.16, "bader_charges_e": {"Al139": 2.53, "Cl141": -0.83, "C142": 1.09, "Cl147": -0.84, "Cl148": -0.79, "sum over the ligands": -2.54}, "gap_eV": {"r²SCAN+rVV10": 4.45, "HSE06-D3(BJ)": 5.72}, "dipole_e_Å": -0.76}, {"state": "the surface with 3 Cl and 2 CO on its Al atom and 3 H on its O atoms", "formula": "Al₅₆C₂H₃O₈₆Cl₃", "other_starts_relaxed_by_dft_lie_higher_by_eV": [0.11, 0.19, 0.46, 0.53], "bonded_neighbours_Å": {"Al139": "O123 1.79, C146 2.25, C148 2.29, Cl142 2.31, Cl150 2.35, Cl144 2.40", "H141": "O118 0.96", "H143": "O126 0.96", "H145": "O130 0.97"}, "bonds_that_tie_it_to_the_surface_Å": {"Al139": [1.79]}, "ligands'_bonds_to_metal_atoms_Å": ["Cl: Cl142–Al134 2.53, Cl142–Al139 2.31", "Cl: Cl144–Al136 2.27, Cl144–Al139 2.40", "CO: C146–Al139 2.25", "CO: C148–Al139 2.29", "Cl: Cl150–Al137 2.28, Cl150–Al139 2.35"], "rise_from_its_starting_place_Å": 1.99, "bader_charges_e": {"Al139": 2.53, "Cl142": -0.82, "Cl144": -0.82, "C146": 1.1, "C148": 1.1, "Cl150": -0.82, "sum over the ligands": -2.57}, "gap_eV": {"r²SCAN+rVV10": 2.85, "HSE06-D3(BJ)": 4.12}, "band_edges_from_the_vacuum_eV": {"r²SCAN+rVV10": {"highest_filled": -6.06, "lowest_empty": -3.21}, "HSE06-D3(BJ)": {"highest_filled": -6.83, "lowest_empty": -2.7}}, "dipole_e_Å": 0.38}, {"state": "CO", "formula": "CO", "bader_charges_e": {"C1": 1.21}}, {"state": "the surface without its Al atom and with 3 H in its place", "formula": "Al₅₅H₃O₈₄", "bonded_neighbours_Å": {"H140": "O130 0.96", "H141": "O126 0.97", "H142": "O118 0.96", "O130": "H140 0.96, Al111 1.80, Al102 1.89", "O118": "H142 0.96, Al107 1.80, Al104 1.89", "O126": "H141 0.97, Al112 1.79, Al105 1.86"}, "gap_eV": {"r²SCAN+rVV10": 5.38, "HSE06-D3(BJ)": 6.21}, "dipole_e_Å": 0.02}, {"state": "AlCl₃(CO)₂", "formula": "AlC₂O₂Cl₃", "bonded_neighbours_Å": {"Al1": "Cl3 2.13, Cl4 2.13, Cl2 2.13, C5 2.20, C7 2.20"}, "bader_charges_e": {"Al1": 2.5, "Cl2": -0.8, "Cl3": -0.8, "Cl4": -0.8, "C5": 1.09, "C7": 1.09}, "homo_lumo_gap_eV": {"r²SCAN+rVV10": 4.82, "HSE06-D3(BJ)": 5.96}}, {"state": "HCl", "formula": "HCl", "bonded_neighbours_Å": {"H1": "Cl2 1.28"}, "bader_charges_e": {"H1": 0.29, "Cl2": -0.29}}, {"state": "H₂O", "formula": "H₂O", "bonded_neighbours_Å": {"H1": "O2 0.96"}, "bader_charges_e": {"H1": 0.57, "O2": -1.14}}]}, "run_times": ["r²SCAN+rVV10 relaxation in our DFT code, with the learned potential PET-MAD choosing the steps, 15 runs (140 to 150 atoms): 36 to 692 s each on 16 vCPUs (AMD EPYC, AMD EPYC 9755, Intel Xeon, Intel Xeon 6975P-C).", "r²SCAN+rVV10 single point in our DFT code, with a search for lower electronic states, 15 runs (140 to 150 atoms): 47 to 187 s each on 16 vCPUs (AMD EPYC, AMD EPYC 9755, Intel Xeon).", "search for low forms with the learned potential PET-MAD and D3(BJ), 26 runs (142 to 170 atoms): 1,371 to 8,160 s each on 16 vCPUs (AMD EPYC, Intel Xeon).", "search for low forms with the learned potential PET-MAD and D3(BJ) (140 atoms): 2,277 s on 32 vCPUs (Intel Xeon).", "rev-vdW-DF2 single point in our DFT code, with a search for lower electronic states, 5 runs (140 to 150 atoms): 32 to 90 s each on 16 vCPUs (AMD EPYC, AMD EPYC 9755, AMD EPYC 9R45).", "RPBE single point in our DFT code, with a search for lower electronic states, 5 runs (140 to 150 atoms): 20 to 31 s each on 16 vCPUs (AMD EPYC).", "HSE06-D3(BJ) single point in our DFT code, with a search for lower electronic states, 3 runs (140 to 142 atoms): 14 to 16 s each on one H200.", "ωB97M-V single point in our DFT code, with a search for lower electronic states, 2 runs (140 to 142 atoms): 20 to 26 s each on one H200.", "HSE06-D3(BJ) single point in our DFT code, with a search for lower electronic states, 2 runs (148 to 150 atoms): 16 to 19 s each on one H100.", "ωB97M-V single point in our DFT code, with a search for lower electronic states, 3 runs (142 to 150 atoms): 28 to 33 s each on one H100.", "search for a molecule's low forms with the learned potential OrbMol-v2, 4 runs (2 to 8 atoms): 7 to 21 s each on 8 vCPUs (AMD EPYC).", "r²SCAN+rVV10 relaxation of a molecule in our DFT code, with the learned potential OrbMol-v2 choosing the steps, 4 runs (2 to 8 atoms): 11 to 79 s each on 16 vCPUs (AMD EPYC, Intel Xeon).", "r²SCAN+rVV10 single point of a molecule in our DFT code, with a search for lower electronic states, 4 runs (2 to 8 atoms): 32 to 76 s each on 8 vCPUs (AMD EPYC, Intel Xeon).", "rev-vdW-DF2 single point of a molecule in our DFT code, with a search for lower electronic states, 4 runs (2 to 8 atoms): 18 to 48 s each on 8 vCPUs (AMD EPYC, Intel Xeon).", "RPBE single point of a molecule in our DFT code, with a search for lower electronic states, 4 runs (2 to 8 atoms): 9 to 15 s each on 8 vCPUs (AMD EPYC).", "HSE06-D3(BJ) single point of a molecule in our DFT code, with a search for lower electronic states, 3 runs (2 to 3 atoms): 17 to 20 s each on 8 vCPUs (AMD EPYC).", "ωB97M-V single point of a molecule in our DFT code, with a search for lower electronic states, 3 runs (2 to 3 atoms): 60 to 92 s each on 8 vCPUs (AMD EPYC).", "HSE06-D3(BJ) single point of a molecule in our DFT code, with a search for lower electronic states (8 atoms): 82 s on 16 vCPUs (Intel Xeon).", "ωB97M-V single point of a molecule in our DFT code, with a search for lower electronic states (8 atoms): 178 s on 16 vCPUs (Intel Xeon).", "r²SCAN+rVV10 single point of the bulk crystal in our DFT code, with a search for lower electronic states (10 atoms): 4 s on 16 vCPUs (AMD EPYC).", "rev-vdW-DF2 single point of the bulk crystal in our DFT code, with a search for lower electronic states (10 atoms): 5 s on 16 vCPUs (AMD EPYC).", "RPBE single point of the bulk crystal in our DFT code, with a search for lower electronic states (10 atoms): 4 s on 16 vCPUs (AMD EPYC).", "HSE06-D3(BJ) single point of the bulk crystal in our DFT code, with a search for lower electronic states (10 atoms): 13 s on one H200.", "ωB97M-V single point of the bulk crystal in our DFT code, with a search for lower electronic states (10 atoms): 15 s on one H200."]}